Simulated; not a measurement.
{"formula": "Ce4C2Br5", "space_group": "Immm", "property": "a calculation that gave no result", "of": {"calculation": "small strains"}, "method": {"name": "small strains, for the crystal as relaxed in r²SCAN+rVV10", "program": "The DFT code for the ground state"}, "notes": ["The remaining notes are on the crystal's structure and ground state.", "r²SCAN leaves the 4f electron of trivalent Ce at the Fermi level, which can make an insulator a metal. A partly filled 4f shell has several states in r²SCAN, and a calculation can end in one that is up to 0.1 eV per atom above the lowest.", "Without a U, r²SCAN+rVV10 can turn an insulating oxide or halide with moments into a metal.", "r²SCAN+rVV10 can give a metal moments that are too large, or that the real one lacks, and can choose the wrong order."], "caution": "The crystal's structure or ground state is in some doubt; see the notes after the results.", "structure": {"cell": {"a": 3.927, "b": 8.184, "c": 17.933}, "sites": [["Ce", "4g", 0, 0.2972, 0], ["Ce", "4i", 0, 0, 0.3327], ["C", "4i", 0, 0, 0.4603], ["Br", "2b", 0, 0.5, 0.5], ["Br", "8l", 0, 0.2181, 0.1656]], "relaxed_in": "r²SCAN+rVV10", "starting_structure": "a calculated one from the Materials Project"}, "ground_state": {"method": "r²SCAN+rVV10", "program": "dft", "energy_above_hull_meV_per_atom": 0, "magnetic_order": "ferromagnetic", "kind_of_order_is_decided_in_this_method": false}, "notes_on_the_results": {"notes": ["A strained cell's electrons did not reach self-consistency.", "The remaining notes are on the crystal's structure and ground state.", "The magnetic order is undecided, since the lowest states are too close to rank with confidence."]}, "run_times": {"this_calculation": ["r²SCAN+rVV10 relaxation in a fixed cell for the elastic constants, with its SCF unconverged, 4 runs (22 atoms, 150 k-points, spin-polarised): 15 to 39 min each on 16 vCPUs (AMD EPYC), summing to 1.7 h."]}}